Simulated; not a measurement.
{"formula": "KGaBr4", "space_group": "R3c", "property": "surface energy and band edges", "of": {"face": "(1 0 -1 1)", "terminations": ["Br, with Br at 0.55 Å, half a plane of Br at 1.09 Å, KGa at 1.60 Å, Br at 2.34 Å, Br at 2.46 Å and Br at 2.90 Å beneath it as cut", "Br, with half a plane of Br at 1.66 Å, K at 1.75 Å, GaBr at 2.00 Å, Br at 2.45 Å and Br at 2.89 Å beneath it as cut"]}, "method": {"name": "r²SCAN+rVV10 on a slab", "program": "dft"}, "notes": ["The cut isn't flat, but goes round some atoms.", "The cut breaks 10.0 K–Br (3.27 to 3.73 Å) bonds per nm², for the two new faces together.", "The slab's two sides differ, so its energy and stress are their means, and any pair of numbers is in the order of the terminations.", "The slab is bare and stoichiometric. A learned potential (PET-OMat) chose its cut.", "The remaining notes are on the crystal's structure and ground state.", "The gap of a halide in r²SCAN+rVV10 is typically 25 to 35% too narrow, by our tests."], "caution": "Some of these results are doubtful; see the notes after them.", "structure": {"cell": {"a": 21.705, "c": 8.762}, "sites": [["K", "18b", 0.0077, 0.2116, 0], ["Ga", "18b", 0.0114, 0.2015, 0.517], ["Br", "18b", 0.0352, 0.12, 0.3968], ["Br", "18b", 0.0485, 0.4905, 0.3282], ["Br", "18b", 0.0662, 0.3884, 1.0015], ["Br", "18b", 0.1933, 0.4414, 0.3487]], "relaxed_in": "r²SCAN+rVV10", "starting_structure": "a calculated one from the Materials Project", "slab": {"atoms": 108, "thickness_A": 23.8, "surface_cell": {"a": 12.87, "b": 12.87, "gamma": 115.0}}}, "values": {"mean_surface_energy_J_per_m2": null, "ionisation_energy_eV": null, "electron_affinity_eV": null}, "ground_state": {"method": "r²SCAN+rVV10", "program": "dft", "energy_above_hull_meV_per_atom": 0, "magnetic_order": "none"}, "notes_on_the_results": {"notes": ["As cut, the slab has an electric field inside, from a polar cut or from charge that passes between its sides, and it wasn't relaxed. Another termination of this face needn't have one. Such a field tilts a slab's levels, and makes its energy depend on its thickness. So its figures are unreliable, and none is given as a value."], "on_the_method": {"known_error": "None applies, since it gives no value."}}, "run_times": {"this_property": ["The learned potential PET-OMat, first guess at the structure, which DFT may not use (36 atoms): 12 s on 4 vCPUs (AMD EPYC).", "The learned potential PET-OMat, screening and relaxations of candidate slabs, 5 runs: from 79 s (at most 128 atoms, 1 face) to 7.5 min (at most 128 atoms, 12 faces) on 16 vCPUs (AMD EPYC), summing to 16 min.", "r²SCAN+rVV10 relaxation in a fixed cell, 2 runs (36 atoms, 4 k-points, cell with vacuum): 2.1 min (6 steps) and 2.1 min (5 steps) on 4 vCPUs (Intel Xeon 6975P-C).", "r²SCAN+rVV10 relaxation in a fixed cell, 4 runs (cell with vacuum): from 31 s (72 atoms, 4 k-points, 4 steps) to 5.0 min (180 atoms, 2 k-points, 7 steps) on 16 vCPUs (AMD EPYC), summing to 8.1 min.", "r²SCAN+rVV10 relaxation in a fixed cell, 2 runs (2 k-points, cell with vacuum): 5 s (72 atoms, 5 steps) and 8 s (108 atoms, 6 steps) on one H100 GPU.", "r²SCAN+rVV10 single point, 9 runs: from 17 s (36 atoms, 2 k-points, cell with vacuum) to 4.2 min (36 atoms, 18 k-points) on 4 vCPUs, summing to 11 min.", "r²SCAN+rVV10 single point, 4 runs (cell with vacuum): from 37 s (72 atoms, 6 k-points) to 2.6 min (180 atoms, 3 k-points) on 16 vCPUs, summing to 5.9 min.", "r²SCAN+rVV10 single point, 6 runs (cell with vacuum): from 4 s (72 atoms, 3 k-points) to 8 s (180 atoms, 3 k-points) on one H100 GPU, summing to 32 s.", "r²SCAN+rVV10 single point with band energies, 3 runs (cell with vacuum): from 1.8 min (72 atoms, 6 k-points, bands at 17 k-points) to 14 min (180 atoms, 3 k-points, bands at 11 k-points) on 16 vCPUs (AMD EPYC), summing to 17 min.", "r²SCAN+rVV10 single point with band energies, 2 runs (36 atoms, bands at 1 k-point): 17 s (5 k-points) and 35 s (7 k-points) on 4 vCPUs.", "HSE06 single point (36 atoms, 5 k-points): 30 s on 32 vCPUs (AMD EPYC).", "HSE06 single point, 2 runs (36 atoms, 2 k-points, cell with vacuum): 40 to 51 s each on 16 vCPUs.", "Together these used 14 vCPU-hours and 45 s of an H100.", "These runs were for 7 cuts of its faces together."]}}